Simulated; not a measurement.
{"formula": "BaRh2Ga", "space_group": "R-3m", "property": "Bader charges", "method": {"name": "r²SCAN, with Bader's analysis of the density", "program": "our DFT code", "known_error": "In our tests on over 100 crystals, our DFT code's and VASP's mean charges of an element differed by 0.01 e in the median, and by about 0.3 e at most, in perchlorates, where our DFT code's match a calculation with all the electrons."}, "notes": ["A Bader charge is not an oxidation state: in a salt it's usually smaller, and in an alloy it also counts how the atoms share the space.", "Our own script averages the atoms' charges, and gives any maximum of the density on a bond between two like atoms of a non-metal or metalloid to those atoms.", "Electrons between the atoms, as in an electride, count as an atom's unless the density has a maximum there."], "structure": {"cell": {"a": 4.437, "c": 16.732}, "sites": [["Ba", "3a", 0, 0, 0], ["Rh", "6c", 0, 0, 0.1791], ["Ga", "3b", 0, 0, 0.5]], "relaxed_in": "r²SCAN", "starting_structure": "a calculated one from the Alexandria database"}, "values": {"mean_charges_e": {"Ba": 1.25, "Rh": -0.71, "Ga": 0.17}, "mean_basin_volumes_Å3": {"Ba": 29.6, "Rh": 23.1, "Ga": 19.2}}, "ground_state": {"method": "r²SCAN", "program": "our DFT code", "energy_above_hull_meV_per_atom": 48, "magnetic_order": "none"}, "run_times": {"this_property": ["Our DFT code, r²SCAN single point with Bader charges (4 atoms, 2,560 k-points): 28 s on 4 vCPUs (AMD EPYC)."]}}